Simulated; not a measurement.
{"formula": "La2Mg2Rh4B", "space_group": "I4/mmm", "property": "optical response and colour of a metal", "method": {"name": "r²SCAN", "program": "dft", "known_error": "In our tests on 21 metals, its reflectance near 633 nm missed the measured one by 4 percentage points in the median, but by 19 to 28 in copper, TiN and AuAl₂, and in an earlier test by 38 in VN."}, "notes": ["The spectrum is that of independent particles, without local fields or spin–orbit coupling. The free electrons' damping isn't calculated, but taken as 0.1 eV. The transitions between bands are smeared by 0.1 eV, and their lifetimes, which would smooth peaks and dips, are left out.", "A reflectance is a flat surface's at normal incidence, and the colour is that of its mirror reflection in daylight. They and ε are means over polarisations. The film is free-standing and has that mean ε, and the sunlight is AM1.5G. The sphere is far smaller than the wavelength, and a value for a range is a mean over photon energy.", "r²SCAN misplaces the f levels of La, so the transitions from or to them are unreliable.", "The lowest plasmon is taken as the first energy at which ε₁ rises through zero with an ε₂ under 2, or under 5 if that zero is sharp. The strongest peak of energy loss can lie far higher. Over 8 eV ε₁ often grazes zero, so the plasmon can be many eV wide, and another zero could have counted. Its energy hasn't been tested against measurement."], "values": {"unscreened_plasma_energy_of_free_electrons_eV": 3.68, "least_unscreened_plasma_energy_over_polarisations_eV": 3.51, "polarisation_of_plasmon_and_onset": "none, as they are those of the mean ε", "lowest_plasmon_eV": 12.59, "interband_onset_eV": null, "reflectance_percent": {"450 nm": 44, "550 nm": 52, "633 nm": 54, "650 nm": 54}, "permittivity_at_633_nm": {"ε1": 1.9, "ε2": 21}, "interband_ε2": {"0.5 eV": 46, "0.75 eV": 34, "1 eV": 25, "1.25 eV": 22, "1.5 eV": 19, "2 eV": 21, "3 eV": 12, "5 eV": 8.6}, "colour_CIELAB": {"L*": 77, "a*": -1, "b*": 8, "C*": 8}, "sunlight_absorbed_by_an_opaque_piece_percent": 46, "daylight_through_a_10_nm_film_percent": 25, "width_of_hyperbolic_range_eV": 0.0, "absorption_of_a_small_sphere_in_water_um2_per_um3": {"400 to 700 nm": 16, "700 to 1350 nm": 5.9}, "mean_interband_ε2_from_800_to_2500_nm": 28}, "structure": {"cell": {"a": 6.387, "c": 7.934}, "sites": [["La", "4d", 0, 0.5, 0.25], ["Mg", "4e", 0, 0, 0.3143], ["Rh", "8h", 0.2332, 0.2332, 0], ["B", "2a", 0, 0, 0]], "relaxed_in": "r²SCAN", "starting_structure": "a calculated one from the Alexandria database"}, "ground_state": {"method": "r²SCAN", "program": "dft", "energy_above_hull_meV_per_atom": 94, "magnetic_order": "none"}, "notes_on_the_results": {"notes": ["The free electrons' plasma energy is 3.68 eV (3.8 across c and 3.5 along c). The mean ε₁ first rises through zero at 1.26 eV, but with an ε₂ of 22 that is too damped to count as a plasmon. The lowest zero that is sharp, or has little loss, is the plasmon at 12.59 eV.", "The mean ε₂ of the transitions between bands is already over 1 at 0.3 eV, the lowest energy that is looked at, so no onset is given. A clear window, in which it stays under 1 just above the plasmon, is looked for only where the plasmon lies under 5 eV.", "At 633 nm, by axis, ε is −1.0 + 21i across c and 7.9 + 21i along c. Depending on the polarisation, it reflects 55% across c and 50% along c, a contrast of 5 points.", "The absorption of a small sphere of it in water has no strong, clear peak between 0.5 and 5 eV, but rises to 59 μm² per μm³ by 5 eV. The sphere's plasmon needs ε₁ near −3.5 and a small ε₂.", "From 1.87 eV to 2.66 eV, ε₁ is negative for one polarisation and positive for another, and that is the widest of several such stretches. But to count as hyperbolic it has to be larger in size than ε₂ in both, and no such range is 0.05 eV wide. Within that stretch it comes nearest at 2.33 eV, where ε is −2.0 + 16i across c and 2.4 + 18i along c."]}, "run_times": {"this_property": ["r²SCAN single point with independent-particle optics (9 atoms, 7×7×7 k-mesh, 151 bands, k·p interpolation between the k-points): 75 s on 4 vCPUs (AMD EPYC)."]}}